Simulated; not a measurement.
{"formula": "Sr2ZnWO6", "space_group": "P2_1/c", "property": "point defect", "of": {"defect": "Sr vacancy"}, "method": {"name": "r²SCAN supercell at one k-point, searched from several starting structures in PBEsol, corrected for its size, and set against HSE06's band edges", "program": "VASP 6.6.1, with our DFT code for the band edges and the permittivity, and pydefect 0.10.1 for the correction"}, "notes": ["Charges from +4 to −2 were calculated, in a supercell of 80 atoms whose images lie 11.2 Å apart. There, at one mean-value k-point, away from Γ, VASP relaxed 60 defect structures with PBEsol, and then, with r²SCAN, the best at each charge that the defect held. A relaxation stops, often at its first step in the second functional, once it is predicted to gain under 4 meV more in the first or 8 meV in the second, and that gain is counted. One that runs out of steps may have up to 50 meV left. The size correction (after Kumagai and Oba) uses a static permittivity of 25 to 32 by axis.", "The band edges are HSE06's, by our DFT code, 4.6 eV apart. Aligned by the mean electrostatic potential, HSE06's valence-band top lies 0.88 eV below r²SCAN's, and its conduction-band bottom 0.37 eV above r²SCAN's, whose gap is 3.32 eV with the supercell's settings. These values leave out spin–orbit coupling, which narrows the ground state's gap by 0.10 eV. Unless it is said below, a deep level stays put while those edges move, so its depth changes by that edge's shift.", "Only the nearest neighbours are listed, so longer bonds may be left out.", "The remaining notes are on the crystal's structure and ground state.", "In a wide-gap oxide of Ti, V, Nb, Ta, Mo or W, the gap in r²SCAN is typically 0 to 15% below the measured edge of absorption, by our tests.", "With spin–orbit coupling a gap in r²SCAN is usually too narrow, so it needn't be nearer the real one than the gap without."], "caution": "Some of these results are doubtful; see the notes after them.", "values": {"stable_charges": null, "transition_levels": null, "formation_energy_with_fermi_level_at_valence_band_top_eV": null, "formation_energy_with_fermi_level_in_mid_gap_eV": null}, "structure": {"cell": {"a": 5.627, "b": 5.607, "c": 9.713, "beta": 125.35}, "sites": [["Sr", "4e", 0.2524, 0.017, 0.7495], ["Zn", "2a", 0, 0, 0], ["W", "2d", 0.5, 0, 0.5], ["O", "4e", 0.2077, 0.0063, 0.2609], ["O", "4e", 0.2666, 0.7173, 0.0273], ["O", "4e", 0.3125, 0.2373, 0.0279]], "relaxed_in": "r²SCAN", "starting_structure": "a measured one from the Crystallography Open Database"}, "ground_state": {"method": "r²SCAN", "program": "our DFT code", "energy_above_hull_meV_per_atom": 0, "magnetic_order": "none"}, "notes_on_the_results": {"notes": ["The perfect crystal gains by a distortion that a defect or a carrier set off in another calculation, so it is probably unstable at 0 K, and these numbers are for the undistorted form.", "The defect's levels aren't settled, since at a charge of +3 the whole cell rearranged. Started from the same rearrangement, the perfect supercell gains nothing that matters in PBEsol, so the rearrangement is the defect's own, and reaches too far for this cell.", "The study goes on without counting those runs of the defect, so none of the numbers below is settled. That leaves no calculated state at a charge of +3, though one there may be stable. It may lie far lower, so any formation energy below may be far too high, and any charge beyond those that were calculated is a guess. As the Fermi level rises through the gap, the defect's charge goes from +4 to +2, then 0, then −2. (+4/+2) isn't settled: at a charge of +3, a state that holds its electron may be missing. Whatever that state's energy, the charges +4 and +2 cross 0.52 eV above the valence-band top and 4.06 eV below the conduction-band bottom. The charge of +2 may not be stable at all, since the state at a charge of +3 may lie lower. (+2/0) isn't settled: at a charge of +1, its electron might trap itself in so polar a crystal, and no distortion that would trap it was calculated. Whatever that state's energy, the charges +2 and 0 cross 0.93 eV above the valence-band top and 3.65 eV below the conduction-band bottom. The charge of 0 may not be stable at all, since the state at a charge of +1 may lie lower. (0/−2) lies 0.96 eV above the valence-band top and 3.62 eV below the conduction-band bottom. It takes more than one electron at once, but there the charge −1 lies 0.02 eV higher with its hole self-trapped (and its self-interaction taken out), so near that a negative U isn't shown.", "At a charge of −2, its 9 nearest O (at first 2.54 to 2.95 Å away) move about 0.1 Å outwards. At a charge of 0, one O atom nearby moves 1.3 Å, and then has 1 O at 1.50 Å. At a charge of +2, one O atom nearby moves 2.2 Å towards the site, and then has 2 O at 1.45 Å. At a charge of +4, one O atom nearby moves 2.3 Å towards the site, and then has 2 O at 1.46 Å, while one other O atom moves 1.3 Å, and 5 atoms have between them formed 3 O–O bonds of 1.45 to 1.49 Å.", "Formation energy, not settled: 1.59 eV with the Fermi level in mid-gap (1.34 eV at the valence-band top and −2.99 eV at the conduction-band bottom), under the conditions of growth that favour the defect most, with a chemical potential, counted from the element at 0 K, of −5.37 eV for Sr, in equilibrium with O₂ gas at 1000 K and 1 bar, solid ZnO from the Materials Project and solid SrWO₄ from the Materials Project. Under the conditions that favour it least, it costs 2.53 eV more. Where the energy is below zero, the defect would form until it had moved the Fermi level.", "At a charge of −1 the defect can capture an electron from the conduction-band bottom, which frees 3.64 eV. Its luminescence isn't settled, since its levels aren't, so these numbers are only for information. The atoms then move, by 3.8 amu^½ Å in mass-weighted distance, and give 1.36 eV to phonons, so the emission peaks at 2.28 eV. Of that relaxation, 0.36 eV is the correction for the cell's size, mostly for the ions' polarisation beyond it. The motion and its forces are only those within the cell. By the forces that set off that motion, the phonons' mean energy is 50 meV, and so the Huang–Rhys factor is 27. That makes the band 0.61 eV wide at half its height in the cold, and 0.71 eV at 300 K. The two states' parabolas cross 0.96 eV up, which is the classical barrier to capture without light. Any error in HSE06's gap passes into these energies. This capture is at the level (−1/−2), 0.94 eV above the valence-band top and 3.64 eV below the conduction-band bottom. That isn't among the levels above, since the state at a charge of −1 misses being stable by 0.02 eV where it comes nearest. In that state the hole traps itself. It is shared by two O, which close from 2.66 to 2.34 Å and hold 54% and 26% of its orbital.", "At a charge of +4, +3, +2, +1 and 0 at least one starting structure didn't settle, or rearranged the whole cell, and is left out. At a charge of 0 or above, the vacancy's holes can bond the anions around it in many ways. So further starting structures brought those anions together, or moved one towards the empty site. The most promising new structures, if any, were also relaxed in r²SCAN, and count where it finds them clearly lower. A still lower one isn't ruled out.", "These further numbers aren't settled. A state at a charge of +3 isn't counted, since the whole cell rearranged. If it is counted, then by r²SCAN's own states, at +4, +3, +2, 0 and −2, without the trapped one, (+4/+3) lies 0.10 eV inside the valence band, and (+3/−2) lies 0.99 eV above the valence-band top. With a calculated band mass of 1.9 free-electron masses, a hydrogen-like model would bind the electron at a charge of +1 by roughly 0.13 eV."], "on_the_method": {"known_error": "This sort of defect wasn't checked systematically, but donors' levels deeper than 0.1 eV were 0.4 eV from measured ones on average, and anion vacancies' 0.6 eV; formation energies were 0.5 eV off for Schottky and Frenkel pairs, nearly all in halides, and a like calculation of neutral oxygen vacancies was 0.8 eV off."}}, "run_times": {"this_property": ["Our DFT code, r²SCAN single point (20 atoms, 36 k-points): 8 s on 4 vCPUs (AMD EPYC 9R45).", "Our DFT code, HSE06 single point with band energies (20 atoms, 24 k-points, bands at 6 k-points): 1.9 min on 16 vCPUs (AMD EPYC).", "Our DFT code, r²SCAN single point with band energies (20 atoms, 80 k-points, bands at 4 k-points): 14 s on 4 vCPUs (AMD EPYC).", "Our DFT code, r²SCAN DFPT Γ-point phonons, permittivity and Born charges with their ground state (20 atoms, 36 k-points, further k-points of its own for the field's response): 29 s on 16 vCPUs (AMD EPYC).", "pydefect, finite-size charge corrections, 46 runs: 2 to 6 s each on 4 vCPUs (AMD EPYC), summing to 1.9 min.", "Its runs, timed or not, include those on the perfect crystal, and any on an element, but not those behind its hull of competing phases."]}}